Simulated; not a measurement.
{"formula": "Na3Mg2NpSe6", "space_group": "C2/m", "property": "Bader charges", "method": {"name": "r²SCAN, with Bader's analysis of the density", "program": "our DFT code", "known_error": "In our tests on over 100 crystals, our DFT code's and VASP's mean charges of an element differed by 0.01 e in the median, and by about 0.3 e at most, in perchlorates, where our DFT code's match a calculation with all the electrons."}, "notes": ["A Bader charge is not an oxidation state: in a salt it's usually smaller, and in an alloy it also counts how the atoms share the space.", "Our own script averages the atoms' charges, and gives any maximum of the density on a bond between two like atoms of a non-metal or metalloid to those atoms.", "The values leave out spin–orbit coupling.", "The remaining notes are on the crystal's structure and ground state.", "A partly filled 5f shell has several states in r²SCAN, and a calculation can end in one that is up to 0.1 eV per atom above the lowest, with another gap and another ranking of the magnetic orders.", "The ground state's moments on neptunium are the spins alone, without the orbital moments that spin–orbit coupling brings. The real moments on neptunium, and their order, may be quite different, or they may vanish.", "r²SCAN puts the filled 5f levels of neptunium too high and the empty ones too low, so the real gap may be much wider than r²SCAN's.", "r²SCAN can choose the wrong magnetic order, or give one to a crystal that really has none."], "structure": {"cell": {"a": 6.878, "b": 11.912, "c": 7.313, "beta": 108.26}, "sites": [["Na", "2a", 0, 0, 0], ["Na", "4g", 0, 0.3335, 0], ["Mg", "4h", 0, 0.1667, 0.5], ["Np", "2d", 0, 0.5, 0.5], ["Se", "4i", 0.2415, 0, 0.7228], ["Se", "8j", 0.2409, 0.3335, 0.7237]], "relaxed_in": "r²SCAN", "starting_structure": "a calculated one from the Alexandria database"}, "values": {"mean_charges_e": {"Na": 0.86, "Mg": 1.69, "Np": 1.92, "Se": -1.31}, "mean_basin_volumes_Å3": {"Na": 9.5, "Mg": 6.2, "Np": 19.2, "Se": 37.4}}, "ground_state": {"method": "r²SCAN", "program": "our DFT code", "energy_above_hull_meV_per_atom": 32, "magnetic_order": "antiferromagnetic"}, "run_times": {"this_property": ["Our DFT code, r²SCAN single point with Bader charges (24 atoms, 80 k-points, spin-polarised): 5.3 min on 16 vCPUs (AMD EPYC)."]}}